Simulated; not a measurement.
{"formula": "MgPt3(SO4)6", "space_group": "R3", "property": "refractive index and optical absorption", "method": {"name": "r²SCAN by independent particles, moved to HSE06's gap, without excitons, local fields, phonons or spin–orbit coupling", "program": "dft", "known_error": "We have no test on magnets, and in our tests on 54 other crystals with direct gaps over 1.2 eV, it missed the refractive index measured below the gap by 3% on average."}, "notes": ["In a magnet one shift for all transitions is crude, and those within an ion's own shell, which colour many such crystals, are missing. If p, d or f levels of Pt form a band edge, spin–orbit coupling mixes them, which can brighten a weak or forbidden transition, though not one that parity forbids.", "Spin–orbit coupling, which is left out, may change the gap and this spectrum.", "The onsets share the error of HSE06's gap. In our one test on a magnet of a 4d or 5d metal HSE06's gap was about 2 eV wider than the measured one, and in 44 magnetic insulators of 3d metals it missed by 0.7 eV on average.", "Coordinates of k are in the reciprocal axes of the conventional cell.", "The remaining notes are on the crystal's structure and ground state.", "With spin–orbit coupling a gap in r²SCAN is usually too narrow, so it needn't be nearer the real one than the gap without.", "The magnetic orders were compared without spin–orbit coupling, which is strong on Pt, and can change which is lowest.", "r²SCAN can choose the wrong magnetic order, or give one to a crystal that really has none."], "caution": "The crystal's structure or ground state is in some doubt; see the notes after the results.", "structure": {"cell": {"a": 8.155, "c": 22.857}, "sites": [["Mg", "3a", 0, 0, 0.0006], ["Pt", "3a", 0, 0, 0.2002], ["Pt", "3a", 0, 0, 0.5154], ["Pt", "3a", 0, 0, 0.7141], ["S", "9b", 0.0312, 0.3636, 0.2716], ["S", "9b", 0.0318, 0.653, 0.7766], ["O", "9b", 0.0285, 0.8113, 0.056], ["O", "9b", 0.059, 0.2196, 0.9413], ["O", "9b", 0.1006, 0.2416, 0.5611], ["O", "9b", 0.1013, 0.5342, 0.9184], ["O", "9b", 0.1204, 0.433, 0.328], ["O", "9b", 0.1596, 0.7335, 0.4396], ["O", "9b", 0.1837, 0.7585, 0.8229], ["O", "9b", 0.2143, 0.7799, 0.1296]], "relaxed_in": "r²SCAN", "starting_structure": "a guess, made by putting other elements into another crystal's structure, and relaxing or resizing it with learned potentials"}, "values": {"refractive_index_at_long_wavelengths": 1.97, "electronic_permittivity": 3.89, "refractive_index_at_589_nm": 2.27, "refractive_index_at_589_nm_by_polarisation": {"across c": 2.25, "along c": 2.31}, "birefringence_at_long_wavelengths": 0.014, "birefringence_at_589_nm": 0.066, "abbe_number": null, "onset_of_direct_absorption_at_1_per_μm_eV": 2.17, "onset_above_band_gap_eV": 0.01, "onset_of_direct_absorption_at_10_per_μm_eV": 2.39, "direct_absorption_at_589_nm_per_μm": 0, "efficiency_of_an_ideal_solar_cell_0.5_μm_thick_by_direct_absorption_percent": 13.7}, "ground_state": {"method": "r²SCAN", "program": "dft", "energy_above_hull_meV_per_atom": 16, "magnetic_order": "ferromagnetic", "kind_of_order_is_decided_in_this_method": false}, "notes_on_the_results": {"notes": ["Every transition is moved up by 1.07 eV, which makes the least direct gap 2.17 eV, as in HSE06. That is also its band gap, to within 0.02 eV.", "The transition across r²SCAN's least direct gap, at the zone-boundary point k = (0.5, 0, 0.5), is weak: its Kane energy 2|p|²/m is 0.04 eV, as a mean over polarisations (0.04 across c and 0.03 along c). That is summed over the 2 transitions within about 0.03 eV of the lowest. The first transition at that point whose mean Kane energy is 1 eV or more lies 2.57 eV higher.", "Up to 9 eV, the mean ε₂, smoothed, has 5 peaks, of which the lowest in energy and the most prominent are 2.1 at 2.5 eV, 1.9 at 3.1 eV, 5.6 at 4.8 eV and 1.8 at 6.2 eV.", "The mean index doesn't rise from 656 nm to 486, where it is 2.12 and 1.38, so it has no Abbe number.", "Sunlight (AM1.5G) offers 11.5 mA/cm² above the band gap of 2.15 eV, of which a film 500 nm thick on a mirror, with no reflection at its front, absorbs 8.1. With only the radiative loss of a perfect absorber with that gap, a film's efficiency would be 13.7%.", "The remaining notes are on the crystal's structure and ground state.", "The magnetic order is undecided, since the lowest states are too close to rank with confidence. The spins lie 8.2 Å or more apart and hardly couple, so they would be paramagnetic at all but the lowest temperatures.", "Without a U, the gap in r²SCAN of a compound with moments on an open d shell can be several times too narrow."]}, "run_times": {"this_property": ["HSE06 single point with band energies (34 atoms, 16 k-points, bands at 4 k-points, spin-polarised): 2.0 min on 16 vCPUs (AMD EPYC).", "r²SCAN single point with independent-particle optics, 2 runs (34 atoms, 108 k-points, spin-polarised): 75 s (1 k-point for the optics, 58 empty bands) and 45 min (112 empty bands) on 16 vCPUs (AMD EPYC).", "Together these used 13 vCPU-hours."]}}